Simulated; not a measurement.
{"material": "amorphous Hf₆₅Sc₃₅ oxynitride with 50% N", "nominal_atomic_percent": {"Hf": 26.42, "N": 29.67, "O": 29.67, "Sc": 14.23}, "how_its_cells_were_made": "The learned potential PET-MAD-S 1.6 cooled 6 melts of about 101 atoms (starting temperature 4400 to 4500 K) at 97 to 290 K/ps, with its pressure corrected to DFT's, to 45% of their starting temperature, and then to 300 K in a few ps. VASP, in r²SCAN+rVV10 without spin, then relaxed each glass's atoms and volume at 0 K. Springs kept the hot anions from pairing. So fast a quench leaves more disorder than a real glass has, and the composition may really crystallise or unmix.", "cell": "Number 1 of 6. One cell's values scatter about the glass's.", "atoms_in_the_cell": {"Hf": 27, "N": 30, "O": 30, "Sc": 14}, "structure": {"method": "A learned potential's quench, last relaxed in r²SCAN+rVV10 by our DFT code.", "cubic_cell_side_angstrom": 10.91, "positions_angstrom": {"Hf": [[10.87, 6.5, 3.33], [1.47, 0.71, 1.78], [9.81, 1.62, 3.42], [10.55, 9.25, 1.04], [9.36, 6.96, 6.22], [4.79, 5.76, 2.31], [7.52, 1.14, 0.83], [4.35, 2.78, 0.47], [4.84, 7.84, 8.9], [2.93, 8.66, 2.67], [5.61, 9.8, 6.49], [9.87, 5.51, 9.01], [1.45, 7.32, 8.67], [4.41, 3.85, 5.19], [10.34, 3.93, 1.29], [5.3, 0.66, 3.03], [6.76, 4.95, 7.34], [9.45, 3.92, 5.58], [8.04, 6.76, 1.5], [2.27, 5.67, 0.34], [4.63, 1.9, 7.86], [3.71, 4.89, 8.53], [0.12, 9.71, 4.28], [6.33, 6.61, 4.77], [10.32, 0.84, 6.47], [2.46, 10.19, 7.4], [3.28, 6.74, 5.73]], "N": [[5.07, 3.2, 9.43], [1.04, 10.52, 5.95], [7.87, 5.46, 5.62], [1.7, 9.33, 1.21], [5.72, 4.74, 3.81], [6.54, 8.91, 8.32], [0.16, 2.45, 5.07], [2.18, 5.92, 7.27], [1.46, 9.37, 8.98], [4.97, 5.76, 6.31], [5.67, 5.88, 8.9], [5.98, 2.25, 1.71], [3.81, 8.57, 7.11], [6.25, 0.62, 7.42], [2.69, 4.95, 4.67], [10.45, 7.21, 7.93], [3.54, 4.34, 1.57], [3.2, 6.58, 9.67], [9.24, 0.11, 4.79], [0.89, 5.25, 2.0], [9.83, 7.74, 2.05], [10.48, 10.72, 2.46], [7.15, 10.63, 2.18], [3.15, 1.22, 0.68], [6.46, 5.26, 1.27], [10.58, 5.61, 5.17], [6.18, 0.02, 4.71], [0.58, 2.5, 2.26], [0.29, 1.49, 8.26], [3.2, 3.2, 6.96]], "O": [[0.7, 0.52, 10.76], [9.36, 9.28, 10.28], [1.42, 7.96, 3.95], [4.36, 9.06, 10.4], [4.51, 9.87, 2.3], [9.05, 5.1, 2.47], [3.8, 0.39, 6.26], [4.36, 7.35, 3.99], [3.79, 2.21, 3.96], [8.79, 2.3, 6.84], [6.89, 8.43, 5.57], [7.97, 4.04, 8.82], [7.0, 7.96, 0.19], [9.21, 10.5, 7.7], [6.3, 0.13, 10.5], [2.49, 3.95, 10.01], [2.16, 10.72, 3.56], [9.66, 8.29, 4.73], [8.16, 6.42, 7.92], [6.98, 7.54, 3.05], [3.13, 0.72, 8.82], [10.48, 3.68, 10.23], [8.7, 1.15, 9.98], [8.82, 2.53, 1.72], [3.32, 7.05, 1.55], [8.59, 6.03, 10.52], [5.98, 3.11, 6.44], [0.56, 6.23, 10.17], [10.36, 4.24, 7.47], [8.23, 2.79, 4.27]], "Sc": [[2.1, 3.85, 2.98], [7.21, 3.83, 2.68], [7.74, 9.61, 3.98], [7.23, 1.51, 5.79], [7.44, 10.77, 8.81], [5.89, 9.48, 0.77], [10.56, 10.55, 9.19], [8.07, 7.89, 9.35], [1.42, 4.3, 6.31], [2.74, 10.2, 10.48], [9.45, 2.58, 8.8], [2.35, 1.2, 5.08], [1.61, 2.07, 9.66], [6.65, 4.72, 10.22]]}}, "density": {"method": "The volume that VASP's r²SCAN+rVV10 gave after the learned potential's quench.", "known_error": "It was 4% from the measured density (root mean square) in 45 oxide glasses and dense films.", "g_per_cm3": 8.12}, "thermal_conductivity": {"method": "Calculated by the harmonic theory of Allen and Feldman, in r²SCAN+rVV10 without spin, by our plane-wave PAW DFT code. That relaxed the cell's atoms again at its volume, to 0.003 eV/Å, and found its force constants by perturbation theory, at 500 eV and Γ. They were interpolated to 4×4×4 wavevectors, with the long-ranged forces of the Born charges. A mode's diffusivity sums its couplings to the others by the heat flux, and we gave that sum's delta function a Gaussian's standard deviation of 1.1 meV, which is four spacings of the lower half of the modes. The modes have Bose–Einstein statistics, and the structure is frozen at every temperature. Anharmonicity, the long free paths of sound waves, any electrons' heat and a film's interfaces are left out.", "known_error": "It usually reads low, and it failed its check on films. For about 55 bulk oxide glasses at room temperature, it gave a median 0.8 of the measured value, and 0.65 to 1.1 for eight in ten. About a quarter of those were measured as diffusivities, which we multiplied by our own heat capacities. For 19 oxide and nitride films the median was 0.8 too, but that range was 0.5 to 1.6, and it predicted the changes between one laboratory's films no better than assuming none. In–Zn and In–Ga–Zn oxides read 0.45 to 0.75, and no oxide of Hf or Zr could be checked. Other temperatures are nearly unchecked, and the cold values can be much lower still, as Si₃N₄'s was at 100 K.", "at_300_k_w_per_m_k": 0.802, "along_x_y_and_z_at_300_k_w_per_m_k": [0.804, 0.77, 0.833], "by_temperature_w_per_m_k": {"100 K": 0.398, "150 K": 0.546, "200 K": 0.66, "250 K": 0.743, "300 K": 0.802, "400 K": 0.877, "500 K": 0.918, "600 K": 0.943}}, "dielectric_response": {"method": "Perturbation theory in r²SCAN+rVV10 by our DFT code, on a shifted 2×2×2 mesh, with the ions' part from the harmonic modes at Γ. One soft mode can dominate that part in a cell.", "known_error": "These weren't themselves checked against measurements. In 356 oxide cells both constants were a median 2% above those of a method in VASP, whose static constant erred by about 25% against measured oxides. That one was 1.6 to 1.8 times too high for five of nine films with much La or Zr, and only 0.4 to 0.6 of the four highest measured constants, those of Nb₂O₅, SrTa₂O₆, LaLuO₃ and a bismuth borate.", "electronic_dielectric_constant": 5.94, "static_dielectric_constant": 26.5, "mean_born_charges_e": {"Hf": 4.76, "N": -3.33, "O": -2.73, "Sc": 3.82}}, "notes_on_the_results": {"remarks": ["1 of the 6 melts showed Bragg peaks at first, and ended amorphous only when cooled again, faster."]}, "run_times": ["r²SCAN+rVV10 relaxation, perturbation theory with a field and Allen–Feldman sums in our DFT code (101 atoms): 985 s on 16 vCPUs (AMD EPYC)."]}